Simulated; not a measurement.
{"formula": "MgHgSe2", "space_group": "Pmn2_1", "property": "Raman spectrum", "method": {"name": "harmonic modes at Γ, from force constants by displacements in r²SCAN+rVV10, and Born charges and Raman tensors by perturbation theory in r²SCAN, with Placzek's formula for a powder's areas at 532 nm and 300 K, off resonance", "program": "The DFT code, with our own scripts for the modes, their symmetries and their areas", "known_error": "In our tests on 40 insulators, half of 110 measured Raman lines were met within 1.4%, and nine in ten within 7%; the line of largest area was the one that is measured strongest in 8 of 10 crystals (whose spectra we took from memory), and no efficiency was set against a measured one."}, "notes": ["Strongest means of largest area. Widths aren't calculated, and a narrow line may stand taller.", "Only a few kinds of bond are examined in naming a mode's motion, so it may also stretch others.", "Stability away from Γ wasn't calculated.", "The values leave out spin–orbit coupling.", "The remaining notes are on the crystal's structure and ground state.", "Without spin–orbit coupling, a narrow gap in r²SCAN+rVV10 of a compound of Sb, Te, Hg or Tl can be too wide as well as too narrow."], "caution": "Some of these results are doubtful; see the notes after them.", "structure": {"cell": {"a": 4.292, "b": 7.333, "c": 6.979}, "sites": [["Mg", "2a", 0, 0.0803, 0], ["Hg", "2a", 0, 0.4085, 0.4966], ["Se", "2a", 0, 0.0663, 0.3677], ["Se", "2a", 0, 0.4105, 0.8789]], "relaxed_in": "r²SCAN+rVV10", "starting_structure": "a calculated one from the Alexandria database"}, "values": {"lines_allowed_by_symmetry": 21, "strongest_line_cm-1": 50, "strongest_line_percent_of_area": 39, "strongest_line_efficiency_1e-9_per_cm_per_sr": 1400, "total_efficiency_1e-9_per_cm_per_sr": 3500, "lines": [{"frequency_cm-1": 17, "symmetry": "A2", "area_percent_of_strongest": null, "kinetic_energy_and_motion": "Hg 84%, Se 16%"}, {"frequency_cm-1": 27, "symmetry": "A1", "area_percent_of_strongest": null, "kinetic_energy_and_motion": "Hg 67%, Se 29%"}, {"frequency_cm-1": 31, "symmetry": "B1", "area_percent_of_strongest": null, "kinetic_energy_and_motion": "Se 57%, Hg 26%, Mg 17%"}, {"frequency_cm-1": 47, "symmetry": "B2", "area_percent_of_strongest": null, "kinetic_energy_and_motion": "Hg 74%, Se 20%"}, {"frequency_cm-1": 50, "symmetry": "A1", "area_percent_of_strongest": 100, "kinetic_energy_and_motion": "Se 54%, Hg 29%, Mg 17%"}, {"frequency_cm-1": 62, "symmetry": "A2", "area_percent_of_strongest": 50, "kinetic_energy_and_motion": "Se 75%, Mg 24%"}, {"frequency_cm-1": 110, "symmetry": "B2", "area_percent_of_strongest": 2, "kinetic_energy_and_motion": "Hg 56%, Se 38%; stretches Hg–Se"}, {"frequency_cm-1": 121, "symmetry": "A1", "area_percent_of_strongest": 15, "kinetic_energy_and_motion": "Se 66%, Hg 25%"}, {"frequency_cm-1": 142, "symmetry": "B1", "area_percent_of_strongest": 8, "kinetic_energy_and_motion": "Se 78%, Hg 21%; stretches Hg–Se"}, {"frequency_cm-1": 143, "symmetry": "A1", "area_percent_of_strongest": 13, "kinetic_energy_and_motion": "Se 80%, Hg 18%; stretches Hg–Se"}, {"frequency_cm-1": 154, "symmetry": "B2", "area_percent_of_strongest": 13, "kinetic_energy_and_motion": "Se 83%; stretches Hg–Se"}, {"frequency_cm-1": 158, "symmetry": "A2", "area_percent_of_strongest": 6, "kinetic_energy_and_motion": "Se 84%, Hg 16%; stretches Hg–Se"}, {"frequency_cm-1": 159, "symmetry": "A1", "area_percent_of_strongest": 28, "kinetic_energy_and_motion": "Se 90%; stretches Hg–Se"}, {"frequency_cm-1": 168, "symmetry": "B2", "area_percent_of_strongest": 2, "kinetic_energy_and_motion": "Se 99%; stretches Hg–Se"}, {"frequency_cm-1": 180, "symmetry": "B2", "area_percent_of_strongest": "<1", "kinetic_energy_and_motion": "Se 94%; stretches Hg–Se"}, {"frequency_cm-1": 273, "symmetry": "B2", "area_percent_of_strongest": 1, "kinetic_energy_and_motion": "Mg 85%; stretches Mg–Se"}, {"frequency_cm-1": 274, "symmetry": "A1", "area_percent_of_strongest": 5, "kinetic_energy_and_motion": "Mg 79%, Se 21%; stretches Mg–Se"}, {"frequency_cm-1": 274, "symmetry": "A2", "area_percent_of_strongest": "<1", "kinetic_energy_and_motion": "Mg 76%, Se 24%; stretches Mg–Se"}, {"frequency_cm-1": 280, "symmetry": "B1", "area_percent_of_strongest": 2, "kinetic_energy_and_motion": "Mg 76%, Se 24%; stretches Mg–Se"}, {"frequency_cm-1": 285, "symmetry": "A1", "area_percent_of_strongest": 7, "kinetic_energy_and_motion": "Mg 81%, Se 19%; stretches Mg–Se"}, {"frequency_cm-1": 290, "symmetry": "B2", "area_percent_of_strongest": "<1", "kinetic_energy_and_motion": "Mg 90%; stretches Mg–Se"}], "optical_modes_by_where_symmetry_allows_them": {"Raman": "4A2", "Raman and infrared": "7A1 + 3B1 + 7B2"}, "mean_electronic_permittivity": 6.69}, "ground_state": {"method": "r²SCAN+rVV10", "program": "dft", "energy_above_hull_meV_per_atom": 35, "magnetic_order": "none"}, "notes_on_the_results": {"notes": ["Its lines under 50 cm⁻¹ aren't counted among the strongest, in the shares or in the efficiencies. They lie close to the laser's own line, and their areas go nearly as the inverse square of an unsure frequency. As calculated, and in percent of the strongest line above 50 cm⁻¹, those areas are 210 at 17, 46 at 27, 25 at 31 and 5 at 47 cm⁻¹.", "In the vibration at 50 cm⁻¹, with the largest move of an atom taken as 0.1 Å, the first-order changes of length include −0.01 to +0.04 Å for Hg–Se (2.65 to 2.67 Å long).", "For the three strongest lines above 50 cm⁻¹, the sites with at least 15% of the kinetic energy are: Se1 (54%), Hg (29%) and Mg (17%) in the A1 line at 50 cm⁻¹; Se1 (74%) and Mg (24%) in the A2 line at 62 cm⁻¹; Se1 (76%) in the A1 line at 159 cm⁻¹. An element's sites are numbered in the structure's order.", "With a least direct gap of only 0.84 eV in r²SCAN+rVV10, the Raman strengths are rough, and in our test a gap of 1.2 eV gave ZnO the wrong strongest line. They grow fast as a gap narrows, so any error in the gap shows in them, and a laser of 2.33 eV that is near the real gap, or above it, gives other strengths, by resonance.", "The lowest frequency is too near zero to tell whether the crystal would distort, since for such a vibration a real one under 20 cm⁻¹ can't be told from an imaginary one.", "Polar modes are given at their transverse frequencies, with only the Raman area that is scattered within about 15 cm⁻¹ of those. Their longitudinal and oblique waves scatter at other frequencies, up to 309 cm⁻¹, and are left out of the lines, the total and the shares."]}, "run_times": {"this_property": ["r²SCAN+rVV10 finite-difference Γ-point phonons with their ground state (8 atoms, 108 k-points): 78 s on 16 vCPUs (AMD EPYC).", "r²SCAN DFPT permittivity and Born charges with their ground state (8 atoms, 108 k-points, 256-point k-mesh for the density and further k-points of its own for the field's response): 64 s on 16 vCPUs (AMD EPYC).", "r²SCAN DFPT Raman tensors and χ⁽²⁾ with their ground state (8 atoms, 72 k-points, 468-point k-mesh for the density and further k-points of its own for the field's response): 14 min on 16 vCPUs (Intel Xeon).", "Together these used 4.3 vCPU-hours."]}}